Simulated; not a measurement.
{"formula": "Zn3In2Te6", "space_group": "R3", "property": "second-order optical susceptibility", "method": {"name": "r²SCAN perturbation theory to third order, for the electrons at low frequency with the ions held, on the structure from r²SCAN+rVV10", "program": "The DFT code, with our own scripts for the figures over directions", "known_error": "In our tests on CdTe, ZnGeP₂, GaAs and ZnO, whose gaps in r²SCAN are under 1.5 eV, the largest entries were 1.2, 1.2, 1.35 and 3.2 times those measured with infrared light (ZnO's by Zu et al., arXiv:2304.14532), and a smaller entry was far rougher."}, "notes": ["The response has local fields but no excitons, and keeps r²SCAN's own gap, which is about 1.2 eV on its k-mesh, though a mesh can miss the band edges.", "d is half of χ⁽²⁾, in Voigt's notation with x along a and z along c. Symmetry, and Kleinman's at low frequency, gives the entries that aren't listed, and all change sign in the inverted crystal.", "A powder's d is Kurtz and Perry's root mean square over orientations, which ignores phase matching. The largest d is a size, without its sign.", "The values leave out spin–orbit coupling.", "The remaining notes are on the crystal's structure and ground state.", "The gap in r²SCAN+rVV10 is typically 20 to 30% too narrow, by our tests.", "With spin–orbit coupling a gap in r²SCAN+rVV10 is usually too narrow, so it needn't be nearer the real one than the gap without."], "values": {"powder_d_pm_per_V": 52.6, "largest_d_with_pump_and_harmonic_polarised_alike_pm_per_V": 122, "light_polarised_for_that_d": "along c", "d_pm_per_V": {"d33": 122, "d31": -31.0, "d11": 14.1, "d22": -0.73}, "refractive_indices_for_light_polarised": {"across c": 2.903, "along c": 2.884}, "miller_ratio_pm_per_V": 0.13}, "structure": {"cell": {"a": 7.488, "c": 21.419}, "sites": [["Zn", "9b", 0.0026, 0.3141, 0], ["In", "3a", 0, 0, 0.1635], ["In", "3a", 0, 0, 0.4965], ["Te", "3a", 0, 0, 0.2959], ["Te", "3a", 0, 0, 0.6279], ["Te", "3a", 0, 0, 0.949], ["Te", "9b", 0.0006, 0.296, 0.7892]], "relaxed_in": "r²SCAN+rVV10", "starting_structure": "a calculated one, made by putting other elements into a structure from the Materials Project or the Crystallography Open Database and relaxing it with the learned potential PET-OMat"}, "ground_state": {"method": "r²SCAN+rVV10", "program": "dft", "energy_above_hull_meV_per_atom": 19, "magnetic_order": "none"}, "notes_on_the_results": {"notes": ["Miller's ratio is the powder's d over the cube of the mean linear susceptibility. The run bounds its own numerical error at 0.08 pm/V in an entry of d."]}, "run_times": {"this_property": ["r²SCAN DFPT Raman tensors and χ⁽²⁾ with their ground state (11 atoms, 3×3×3 k-mesh, 7×7×7 k-mesh for the density and further k-points of its own for the field's response): 28 min on 16 vCPUs (Intel Xeon)."]}}